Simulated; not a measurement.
{"formula": "RbK3Na2Br6", "space_group": "C2/m", "property": "orbital make-up of the electronic states", "method": {"name": "r²SCAN+rVV10, with Löwdin's projections of the states", "program": "our DFT code", "known_error": "In our tests on 61 crystals, our DFT code and VASP agreed within 0.05 eV on a centre and 1 point on a share nine times in ten, but another choice of orbitals often changes a share by 10 to 60% of itself, and typically moves a centre by 0.1 eV, or by 0.3 for an early metal's d and 0.7 for a metal's p."}, "notes": ["Our DFT code projects the states on free atoms' orbitals, made orthogonal by Löwdin's method, and our own script averages over energy, so counts and shares are approximate.", "A shell's centre is the mean energy of the middle 80% of its filled states, over all its element's atoms, and its marks are the means around their 10% and 90% points. Its count includes its share of the bonds, so a formally empty shell has one too.", "Energies are from the valence-band top, and states are counted down to −17 eV. A shell may have gaps between its marks, so its centre is a mean and needn't be a level. Weight in a distant band can pull a mark far out, and the centre too.", "The shares of the highest filled and the lowest empty state are means over any states that are degenerate with them. Those within 0.3 eV can differ, since a flatter band nearby can outweigh that state.", "These states are calculated without spin–orbit coupling, which would split Br 4p and Rb 4p.", "The remaining notes are on the crystal's structure and ground state.", "The gap of a halide in r²SCAN+rVV10 is typically 25 to 35% too narrow, by our tests."], "caution": "Some of these results are doubtful; see the notes after them.", "structure": {"cell": {"a": 19.684, "b": 4.513, "c": 9.103, "beta": 103.32}, "sites": [["Rb", "2a", 0, 0, 0], ["K", "2c", 0, 0, 0.5], ["K", "4i", 0.3367, 0, 0.1693], ["Na", "4i", 0.3287, 0, 0.6586], ["Br", "4i", 0.1715, 0, 0.1053], ["Br", "4i", 0.172, 0, 0.5702], ["Br", "4i", 0.49, 0, 0.7346]], "relaxed_in": "r²SCAN+rVV10", "starting_structure": "a calculated one from the Alexandria database"}, "values": {"filled_shells": {"Rb 4p": {"electrons_per_atom": 6.0, "centre_eV": -8.61, "lower_mark_eV": -8.7, "upper_mark_eV": -8.5}, "K 3p": {"electrons_per_atom": 6.0, "centre_eV": -11.54, "lower_mark_eV": -11.8, "upper_mark_eV": -11.3}, "Br 4p": {"electrons_per_atom": 5.8, "centre_eV": -0.6, "lower_mark_eV": -1.2, "upper_mark_eV": -0.2}}, "shares_within_0.3_eV_of_the_valence_band_top_percent": {"Br 4p": 99, "the rest": 1}, "shares_within_0.3_eV_of_the_conduction_band_bottom_percent": {"Br 4p": 2, "the rest": 98}, "shares_of_the_highest_filled_state_percent": {"Br 4p": 99, "the rest": 1}, "shares_of_the_lowest_empty_state_percent": {"the rest": 100}}, "ground_state": {"method": "r²SCAN+rVV10", "program": "our DFT code", "energy_above_hull_meV_per_atom": 29, "magnetic_order": "none"}, "notes_on_the_results": {"notes": ["The highest energy at which Rb 4p holds most of the states is −8.50 eV, and the next band begins 7.00 eV above that. The highest energy at which K 3p holds most of the states is −11.20 eV, and the next band begins 2.50 eV above that.", "The rest of the states lies in shells that aren't named, such as most elements' outer s, or in no orbital, as between the atoms. At the conduction-band bottom it is so large that the named shells are a poor description. Most metals' empty p shells aren't projected on, so their neighbours' counts and shares take in part of that weight."]}, "run_times": {"this_property": ["Our DFT code, r²SCAN+rVV10 single point with density of states (12 atoms, 108 k-points, 1,183-point k-mesh for the density of states): 85 s on 16 vCPUs (Intel Xeon)."]}}